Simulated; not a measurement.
{"material": "amorphous Sb₄₇Se₂₉Te₂₄", "family": "infrared chalcogenide glasses", "design": {"base": "Sb", "second": "Te", "second_percent": 24, "third": "Se", "third_percent": 29, "fourth": null, "fourth_percent": 0}, "nominal_atomic_percent": {"Sb": 47.0, "Se": 29.0, "Te": 24.0}, "method": "One cell of this glass, which learned potentials quenched from the melt and DFT then relaxed. One cell's values scatter about the glass's. The melts were cooled under a load, which was chosen to bring six trial glasses near their measured densities. So fast a quench leaves more disorder than a real glass has, and the composition may really crystallise or unmix. VASP then calculated the cells in r²SCAN+rVV10 at one k-point, without spin. A learned potential proposes how the ions follow a strain or a field, and directions in which it slides are pinned. That can leave one cell's modulus a fifth too high. The moduli are Voigt's averages, an upper bound. Neighbours are counted within 0.4 Å of the sum of their covalent radii but not across four-membered rings, and their means are over the atoms. The mean bond length averages each kind of bond's median. The formation energy is from the elements' crystals and molecules, with no correction. The electrons' responses are plain r²SCAN's. The spectrum is of independent electrons on a finer mesh, with the empty bands raised by HSE06's shift. Tauc's line is fitted where α is 100,000 to 400,000 per cm. The index is at 1550 nm, from that spectrum alone. The index leaves out the defects' absorption, below the Tauc gap or under 0.25 eV in r²SCAN. A nearly gapless cell's index can be a fifth from the others'.", "check_against_measurements": {"summary": "Against measurements on chalcogenide films and glasses, this method's mean error, and its root-mean-square error in a change, were: density 3% low and 4% (32 cases, and 1 with no value); Young's modulus 14% low and 20% (32 cases); index 7% high and 11% (18 cases); dielectric constant κ 4% high and 24% (8 cases, and 2 with no value); Tauc gap 22% low and 29% (27 cases). Over amorphous materials of all sorts, they were 1% high and 2% for 50 bond lengths, and 1% high and 13% for 53 coordination numbers. Between like materials the Tauc gap did no better than predicting no change. There were too few cases to judge dielectric constant κ. No formation energy or thermal conductivity was compared.", "properties": {"density": {"bar": "met", "least_change_taken_as_resolved": "10%"}, "Young's modulus": {"bar": "missed, with an error in a change of 20%, against a bar of 13% and 44% for predicting no change", "least_change_taken_as_resolved": "22%"}, "refractive index": {"bar": "missed, with an error in a change of 11%, against a bar of 3.5% and 22% for predicting no change", "least_change_taken_as_resolved": "13%"}, "mean bond length": {"bar": "missed, with an error in a change of 2.7% among films, against a bar of 2% and 22% for predicting no change", "least_change_taken_as_resolved": "4%"}, "mean coordination number": {"bar": "missed, with an error in a change of 13% (15% among films), against a bar of 10% and 69% for predicting no change", "least_change_taken_as_resolved": "17%"}}, "failed": {"Tauc gap, between like materials": "an error in a change of 29%, against a bar of 9% and 24% for predicting no change"}}, "atoms_in_the_cell": {"Sb": 48, "Se": 29, "Te": 24}, "density_g_per_cm3": 5.609, "youngs_modulus_gpa": 19.39, "mean_coordination": 2.594, "mean_bond_length_angstrom": 2.777, "formation_energy_ev_per_atom": -0.071, "refractive_index": 4.414, "tauc_gap_ev": 0.727, "bulk_modulus_gpa": 17.613, "shear_modulus_gpa": 7.364, "hse06_gap_between_levels_at_gamma_ev": 0.884, "failures": ["It gave no response to a field. Its Born charges missed their sum rule by over 0.1 e an atom, as a stalled run's can, and it is left out."], "structure_from_the_learned_potential": {"cubic_cell_side_angstrom": 14.714, "positions_angstrom": {"Sb": [[13.757, 1.22, 9.234], [12.583, 2.038, 3.105], [11.778, 12.196, 10.232], [9.924, 2.732, 12.591], [7.234, 4.626, 10.275], [0.126, 5.773, 2.091], [5.313, 6.79, 14.204], [8.806, 7.096, 10.133], [12.029, 12.288, 5.994], [7.019, 4.234, 7.332], [14.418, 0.251, 5.448], [4.116, 8.468, 10.16], [2.682, 1.179, 13.122], [8.249, 14.047, 0.216], [6.167, 11.971, 8.597], [12.225, 8.366, 12.365], [5.224, 10.362, 12.077], [7.003, 10.913, 2.071], [5.335, 6.25, 5.955], [0.894, 12.299, 1.268], [1.939, 8.379, 7.715], [9.756, 10.494, 8.983], [5.64, 1.944, 10.682], [2.65, 14.232, 9.226], [2.07, 1.767, 2.045], [10.195, 9.476, 3.982], [14.106, 10.123, 4.189], [14.632, 12.545, 7.165], [11.617, 10.98, 0.349], [6.314, 2.697, 14.625], [2.711, 4.899, 10.562], [8.81, 14.266, 10.253], [12.013, 0.585, 12.32], [2.557, 7.889, 14.185], [10.799, 6.811, 1.205], [10.708, 5.189, 9.057], [14.291, 4.614, 7.642], [2.326, 6.945, 3.65], [6.426, 3.183, 3.82], [7.083, 6.926, 3.651], [9.366, 0.932, 3.075], [13.913, 2.399, 13.737], [2.012, 14.262, 3.924], [1.07, 10.753, 11.432], [5.961, 13.506, 4.85], [9.93, 6.67, 12.726], [10.849, 3.646, 4.99], [4.346, 9.172, 6.132]], "Se": [[7.813, 9.053, 5.006], [12.214, 3.013, 7.384], [6.751, 0.802, 2.804], [5.04, 6.244, 11.161], [11.508, 9.882, 6.788], [4.326, 3.266, 12.946], [6.815, 8.681, 13.296], [7.827, 0.499, 12.509], [13.634, 12.605, 2.934], [8.08, 11.831, 10.871], [7.307, 11.763, 14.297], [12.849, 8.193, 0.229], [7.682, 4.591, 13.491], [2.629, 5.825, 8.122], [4.418, 12.026, 6.512], [3.315, 10.5, 13.796], [11.643, 4.783, 12.122], [4.874, 12.247, 2.866], [9.256, 2.693, 10.038], [14.711, 0.664, 0.827], [0.568, 14.239, 10.744], [1.352, 11.064, 5.583], [9.288, 8.912, 1.455], [3.722, 2.819, 9.166], [0.923, 1.524, 7.41], [5.041, 4.008, 1.792], [9.157, 5.569, 6.792], [10.594, 10.383, 12.733], [11.799, 13.841, 8.135]], "Te": [[4.037, 0.848, 5.417], [13.933, 11.906, 13.726], [4.318, 14.159, 11.583], [9.513, 1.277, 5.819], [1.221, 7.85, 11.663], [1.146, 9.542, 2.07], [8.94, 3.922, 2.622], [11.97, 3.547, 0.776], [8.512, 12.048, 6.987], [0.249, 7.383, 5.558], [13.715, 10.298, 9.465], [12.805, 6.951, 8.322], [0.098, 3.572, 3.942], [11.614, 6.97, 3.93], [11.118, 13.98, 14.695], [3.931, 0.002, 0.571], [6.254, 8.875, 8.264], [6.658, 0.293, 8.441], [14.53, 3.748, 10.388], [5.081, 8.203, 2.084], [9.227, 12.614, 2.967], [1.66, 4.84, 14.684], [2.88, 11.321, 9.288], [3.369, 4.563, 4.854]]}}, "structure_relaxed_by_dft": {"cubic_cell_side_angstrom": 14.91, "positions_angstrom": {"Sb": [[14.013, 1.173, 9.347], [12.831, 2.035, 3.224], [11.895, 12.396, 10.246], [10.032, 2.769, 12.876], [7.374, 4.713, 10.523], [0.08, 5.763, 2.154], [5.323, 6.905, 14.389], [9.026, 7.152, 10.35], [12.263, 12.353, 6.012], [7.21, 4.389, 7.537], [14.709, 0.225, 5.572], [4.07, 8.615, 10.341], [2.712, 1.221, 13.261], [8.397, 14.256, 0.172], [6.209, 12.171, 8.62], [12.345, 8.52, 12.579], [5.307, 10.501, 12.227], [7.113, 11.176, 2.02], [5.469, 6.404, 6.049], [0.925, 12.307, 1.241], [1.874, 8.339, 7.938], [9.886, 10.619, 9.049], [5.753, 1.982, 10.834], [2.634, 14.271, 9.315], [2.056, 1.703, 2.018], [10.253, 9.579, 3.949], [14.363, 10.304, 4.283], [14.869, 12.69, 7.192], [11.769, 11.174, 0.317], [6.393, 2.797, 14.804], [2.888, 4.887, 10.662], [8.9, 14.368, 10.396], [12.219, 0.716, 12.546], [2.599, 8.123, 14.453], [11.031, 6.931, 1.247], [10.881, 5.196, 9.275], [14.414, 4.63, 7.766], [2.289, 7.001, 3.724], [6.408, 3.185, 3.803], [7.143, 6.984, 3.661], [9.526, 1.15, 3.039], [14.054, 2.463, 14.036], [2.086, 14.435, 3.951], [1.074, 10.951, 11.584], [6.055, 13.736, 4.904], [10.074, 6.753, 12.995], [11.082, 3.652, 5.154], [4.188, 9.079, 6.262]], "Se": [[7.941, 9.029, 5.074], [12.372, 2.954, 7.476], [6.931, 0.849, 2.729], [5.103, 6.364, 11.232], [11.638, 10.017, 6.907], [4.342, 3.299, 13.11], [6.849, 8.758, 13.391], [7.924, 0.441, 12.619], [13.853, 12.67, 2.863], [8.193, 11.936, 10.954], [7.384, 11.995, 14.441], [12.995, 8.416, 0.259], [7.758, 4.751, 13.823], [2.529, 5.8, 8.224], [4.556, 12.309, 6.572], [3.438, 10.684, 13.987], [11.74, 4.815, 12.424], [4.994, 12.503, 2.883], [9.329, 2.743, 10.318], [14.866, 0.621, 0.81], [0.581, 14.397, 10.879], [1.458, 11.245, 5.606], [9.312, 8.87, 1.527], [3.947, 2.939, 9.216], [1.0, 1.516, 7.521], [5.051, 4.059, 1.772], [9.376, 5.667, 7.035], [10.7, 10.548, 12.912], [11.981, 13.952, 8.096]], "Te": [[4.142, 0.956, 5.257], [14.138, 11.982, 13.887], [4.346, 14.42, 11.653], [9.538, 1.376, 5.831], [1.23, 8.083, 11.929], [1.135, 9.574, 2.121], [9.001, 4.011, 2.73], [12.158, 3.608, 0.967], [8.599, 12.163, 7.077], [0.235, 7.498, 5.659], [13.83, 10.417, 9.708], [12.934, 6.975, 8.473], [0.154, 3.62, 4.045], [11.839, 7.193, 3.977], [11.271, 14.171, 14.83], [3.928, 14.89, 0.515], [6.162, 9.073, 8.359], [6.769, 0.326, 8.593], [14.727, 3.702, 10.49], [5.175, 8.291, 2.065], [9.32, 12.855, 2.821], [1.651, 5.048, 14.889], [2.881, 11.394, 9.346], [3.506, 4.715, 4.935]]}}, "run_times": ["melt and quench on a learned NEP in LAMMPS, and an anneal on PET-MAD-S 1.6, 6 runs (99 to 101 atoms): 1,007 to 1,453 s each on 4 vCPUs (AMD EPYC).", "r²SCAN+rVV10 relaxation in VASP, 6 runs (99 to 101 atoms): 588 to 1,195 s each on 16 vCPUs (AMD EPYC).", "r²SCAN response to a field in VASP, 4 runs (99 to 101 atoms): 1,924 to 4,739 s each on 16 vCPUs (AMD EPYC).", "r²SCAN+rVV10 force constants in VASP, 3 runs (99 to 101 atoms): 537 to 753 s each on 16 vCPUs (AMD EPYC, Intel Xeon).", "r²SCAN+rVV10 elastic constants in VASP, 6 runs (99 to 101 atoms): 821 to 1,932 s each on 16 vCPUs (AMD EPYC, Intel Xeon).", "HSE06 levels in VASP, 4 runs (99 to 101 atoms): 165 to 241 s each on 16 vCPUs (AMD EPYC, Intel Xeon).", "r²SCAN optical spectrum in VASP, 4 runs (99 to 101 atoms): 415 to 930 s each on 16 vCPUs (AMD EPYC, Intel Xeon)."]}